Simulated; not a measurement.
{"formula": "LaY2Ni", "space_group": "P4/mmm", "property": "orbital make-up of the electronic states", "method": {"name": "r²SCAN, with Löwdin's projections of the states", "program": "our DFT code", "known_error": "In our tests on 61 crystals, our DFT code and VASP agreed within 0.05 eV on a centre and 1 point on a share nine times in ten, but another choice of orbitals often changes a share by 10 to 60% of itself, and typically moves a centre by 0.1 eV, or by 0.3 for an early metal's d and 0.7 for a metal's p."}, "notes": ["Our DFT code projects the states on free atoms' orbitals, made orthogonal by Löwdin's method, and our own script averages over energy, so counts and shares are approximate.", "A shell's centre is the mean energy of the middle 80% of its filled states, over all its element's atoms, and its marks are the means around their 10% and 90% points. Its count includes its share of the bonds, so a formally empty shell has one too.", "Energies are from the Fermi level, and states are counted down to −12 eV, or −17 for La 5d and Y 4d. A shell may have gaps between its marks, so its centre is a mean and needn't be a level. Weight in a distant band can pull a mark far out, and the centre too.", "Densities of states are of both spins, and are converged to about 5%, except beside narrow peaks and in dips. Those at the Fermi level are averaged over about 0.1 eV, so beside a steep edge they take in its tail.", "The rest of the states lies in shells that aren't named, such as most elements' outer s, or in no orbital, as between the atoms. Most metals' empty p shells aren't projected on, so their neighbours' counts and shares take in part of that weight.", "The d shells of La and Y are wide enough to take in part of the neighbours' states, so their weight in the filled states and at the Fermi level can be too high.", "The f shell of La is empty in the free atom, so its count is mixed in from other states, and its weight in the filled states and at the Fermi level depends much on the projection."], "structure": {"cell": {"a": 3.451, "c": 9.142}, "sites": [["La", "1a", 0, 0, 0], ["Y", "2h", 0.5, 0.5, 0.3255], ["Ni", "1b", 0, 0, 0.5]], "relaxed_in": "r²SCAN", "starting_structure": "a calculated one from the Alexandria database"}, "values": {"filled_shells": {"La 5d": {"electrons_per_atom": 2.5, "centre_eV": -0.88, "lower_mark_eV": -2.1, "upper_mark_eV": -0.1}, "La 4f": {"electrons_per_atom": 0.1, "centre_eV": -0.5, "lower_mark_eV": -1.5, "upper_mark_eV": -0.1}, "Y 4d": {"electrons_per_atom": 2.1, "centre_eV": -1.63, "lower_mark_eV": -3.2, "upper_mark_eV": -0.3}, "Ni 3d": {"electrons_per_atom": 8.9, "centre_eV": -1.87, "lower_mark_eV": -2.4, "upper_mark_eV": -1.0}}, "states_at_the_fermi_level_per_eV_per_atom": 1.11, "mean_states_per_eV_per_atom_in_ranges_from_the_fermi_level": {"−1.5 to 0 eV": 1.07, "−0.3 to 0 eV": 1.18, "0 to 0.3 eV": 1.15, "0 to 1.5 eV": 1.28}, "shares_at_the_fermi_level_percent": {"La 5d": 37, "Y 4d": 36, "Ni 3d": 11, "La 4f": 4, "the rest": 12}, "states_at_the_fermi_level_per_eV_per_atom_of_its_element": {"La 5d": 1.64, "La 4f": 0.17, "Y 4d": 0.81, "Ni 3d": 0.49}}, "ground_state": {"method": "r²SCAN", "program": "our DFT code", "energy_above_hull_meV_per_atom": 69, "magnetic_order": "none"}, "notes_on_the_results": {"notes": ["Within 1.5 eV of the Fermi level the density of states, per eV and atom and averaged over about 0.1 eV, is highest (1.74) at +1.20 eV. Within 1.5 eV of the Fermi level it is lowest (0.72) at −0.50 eV.", "The remaining notes are on the crystal's structure and ground state.", "Another structure of this formula, one from Alexandria in space group Pnma, lies 63 meV per atom below the crystal."]}, "run_times": {"this_property": ["Our DFT code, r²SCAN single point with density of states (4 atoms, 400 k-points, 2,888-point k-mesh for the density of states): 45 s on 4 vCPUs (Intel Xeon)."]}}